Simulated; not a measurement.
{"formula": "Sr6Rh2Au", "space_group": "P-31m", "property": "Bader charges", "method": {"name": "r²SCAN, with Bader's analysis of the density", "program": "our DFT code", "known_error": "In our tests on over 100 crystals, our DFT code's and VASP's mean charges of an element differed by 0.01 e in the median, and by about 0.3 e at most, in perchlorates, where our DFT code's match a calculation with all the electrons."}, "notes": ["A Bader charge is not an oxidation state: in a salt it's usually smaller, and in an alloy it also counts how the atoms share the space.", "Our own script averages the atoms' charges, and gives any maximum of the density on a bond between two like atoms of a non-metal or metalloid to those atoms.", "Electrons between the atoms, as in an electride, count as an atom's unless the density has a maximum there.", "The values leave out spin–orbit coupling."], "values": {"mean_charges_e": {"Sr": 1.12, "Rh": -2.34, "Au": -2.06}, "mean_basin_volumes_Å3": {"Sr": 28.7, "Rh": 52.9, "Au": 63.1}}, "structure": {"cell": {"a": 7.41, "c": 7.168}, "sites": [["Sr", "6k", 0.3441, 0, 0.2317], ["Rh", "2c", "1/3", "2/3", 0], ["Au", "1b", 0, 0, 0.5]], "relaxed_in": "r²SCAN", "starting_structure": "a calculated one from the Alexandria database"}, "ground_state": {"method": "r²SCAN", "program": "our DFT code", "energy_above_hull_meV_per_atom": 42, "magnetic_order": "none"}, "run_times": {"this_property": ["Our DFT code, r²SCAN single point with Bader charges (9 atoms, 7×7×7 k-mesh): 25 s on 4 vCPUs (AMD EPYC)."]}}